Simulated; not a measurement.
{"formula": "SrNb8O14", "space_group": "Pbam", "property": "effective masses", "method": {"name": "r²SCAN without spin–orbit coupling or phonons, as the bare bands' conductivity masses, averaged over each edge's carriers at 300 K", "program": "The DFT code and BoltzTraP2 26.3.1"}, "notes": ["A carrier's mass is the harmonic mean over directions.", "The distance to the next band is the least at one k-point, among the states within 0.1 eV of the edge.", "Coordinates of k are in the reciprocal axes of the conventional cell."], "caution": "Some of these results are doubtful; see the notes after them.", "structure": {"cell": {"a": 9.253, "b": 10.282, "c": 5.949}, "sites": [["Sr", "2a", 0, 0, 0], ["Nb", "4g", 0.1196, 0.335, 0], ["Nb", "4h", 0.1169, 0.8371, 0.5], ["Nb", "8i", 0.1253, 0.5767, 0.2313], ["O", "2b", 0, 0, 0.5], ["O", "2d", 0, 0.5, 0.5], ["O", "4g", 0.2365, 0.1513, 0], ["O", "4h", 0.2331, 0.6802, 0.5], ["O", "8i", 0.0056, 0.7536, 0.2467], ["O", "8i", 0.2393, 0.9135, 0.2467]], "relaxed_in": "r²SCAN", "starting_structure": "a measured one from the Crystallography Open Database"}, "values": {"electron_mass_mₑ": 1.6, "electron_masses_by_direction_mₑ": {"along c": 0.82, "along a": 2.7, "along b": 3.6}, "electron_density_of_states_mass_mₑ": 2.7, "effective_density_of_conduction_states_at_300_K_per_cm3": 1.1e+20, "conduction_bottom_at": "Γ", "distance_to_the_next_conduction_band_eV": 0.0, "hole_mass_mₑ": 4.4, "hole_masses_by_direction_mₑ": {"along b": 2.7, "along a": 6.1, "along c": 6.6}, "hole_density_of_states_mass_mₑ": 8.5, "effective_density_of_valence_states_at_300_K_per_cm3": 6.2e+20, "valence_top_at": "near k = (0.04, 0.1, 0.22)", "distance_to_the_next_valence_band_eV": 0.0}, "ground_state": {"method": "r²SCAN", "program": "dft", "energy_above_hull_meV_per_atom": 0, "magnetic_order": "none"}, "notes_on_the_results": {"notes": ["HSE06 puts the valence top at Γ, so the holes' masses may differ from these.", "The gap of these bands, 0.41 eV, is well under HSE06's with spin–orbit coupling, 0.92, so their edges may be other states than the real ones, or have other shapes.", "The remaining notes are on the crystal's structure and ground state.", "In r²SCAN, a gap as narrow as this crystal's is often half the real one, or less."], "on_the_method": {"known_error": "We have no test on bands as narrow as its holes', whose masses depend strongly on the functional, and whose real carriers often hop as small polarons."}}, "run_times": {"this_property": ["r²SCAN single point with band energies, 7 runs (46 atoms, 54 k-points): from 15 s (bands at 2 k-points) to 3.5 min (bands at 320 k-points) on 16 vCPUs (AMD EPYC), summing to 12 min.", "BoltzTraP2, band interpolation and Boltzmann transport (46 atoms, 10 bands, 464 irreducible k-points): 13 s on 4 vCPUs (AMD EPYC).", "Together these used 3.2 vCPU-hours."]}}